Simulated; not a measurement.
{"formula": "C10H8O4", "space_group": "C2/c", "property": "Bader charges", "method": {"name": "r²SCAN+rVV10, with Bader's analysis of the density", "program": "our DFT code", "known_error": "In our tests on over 100 crystals, our DFT code's and VASP's mean charges of an element differed by 0.01 e in the median, and by about 0.3 e at most, in perchlorates, where our DFT code's match a calculation with all the electrons."}, "notes": ["Sites are numbered by element in the order of the structure's list, and are given only where an element's atoms differ by 0.05 e or more.", "A Bader charge is not an oxidation state: in a salt it's usually smaller, and in an alloy it also counts how the atoms share the space.", "Our own script averages the atoms' charges, and gives any maximum of the density on a bond between two like atoms of a non-metal or metalloid to those atoms.", "The remaining notes are on the crystal's structure and ground state.", "In a crystal of molecules, the gap in r²SCAN+rVV10 was typically 35 to 45% narrower than by G₀W₀ in our tests."], "caution": "The crystal's structure or ground state is in some doubt; see the notes after the results.", "values": {"mean_charges_e": {"C": 0.3, "H": 0.24, "O": -1.24}, "charges_of_unlike_sites_e": {"C1": -0.03, "C2": -0.07, "C3": 0.03, "C4": -0.05, "C5": 1.64, "H1": 0.13, "H2": 0.07, "H3": 0.1, "H4": 0.66}, "mean_basin_volumes_Å3": {"C": 8.2, "H": 4.8, "O": 16.6}}, "structure": {"cell": {"a": 11.624, "b": 8.222, "c": 9.711, "beta": 126.38}, "sites": [["C", "8f", 0.0147, 0.1662, 0.337], ["C", "8f", 0.062, 0.3139, 0.1551], ["C", "8f", 0.0831, 0.4212, 0.2981], ["C", "8f", 0.1001, 0.3111, 0.4381], ["C", "8f", 0.1425, 0.2944, 0.0854], ["H", "8f", 0.0193, 0.0553, 0.3997], ["H", "8f", 0.1414, 0.4652, 0.831], ["H", "8f", 0.1814, 0.3118, 0.5748], ["H", "8f", 0.1792, 0.1634, 0.8757], ["O", "8f", 0.0966, 0.2128, 0.9554], ["O", "8f", 0.2316, 0.1334, 0.8257]], "relaxed_in": "r²SCAN+rVV10", "starting_structure": "a measured one from the Crystallography Open Database"}, "ground_state": {"method": "r²SCAN+rVV10", "program": "our DFT code", "energy_above_hull_meV_per_atom": 331, "magnetic_order": "none"}, "notes_on_the_results": {"notes": ["The remaining notes are on the crystal's structure and ground state.", "Its volume ends 8% smaller than in the measured structure from which it began. The calculation leaves out thermal and zero-point expansion.", "Another structure of this formula, one from the Materials Project in space group P-1, whose strongest bonds, judged by their lengths, form chains, lies 108 meV per atom below the crystal."]}, "run_times": {"this_property": ["Our DFT code, r²SCAN+rVV10 single point with Bader charges (44 atoms, 120 k-points): 25 s on 16 vCPUs (Intel Xeon)."]}}